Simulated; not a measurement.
{"formula": "LiTa3O8", "space_group": "C2/c", "property": "point defect", "of": {"defect": "O vacancy", "site": ["O", "8f", 0.1461, 0.0491, 0.064]}, "method": {"name": "DD-RSH-CAM supercell at one k-point, with the atoms held where r²SCAN left them after a search in PBEsol, and corrected for its size", "program": "VASP 6.6.1, with our DFT code for the band gap and the permittivities, and pydefect 0.10.1 for the correction", "known_error": "Seven anion vacancies' levels were 0.2 eV from measured ones on average."}, "notes": ["The remaining notes are on the crystal's structure and ground state.", "In a wide-gap oxide of Ti, V, Nb, Ta, Mo or W, the gap in r²SCAN is typically 0 to 15% below the measured edge of absorption, by our tests."], "caution": "Some of these results are doubtful; see the notes after them.", "values": {"host_band_gap_eV": 6.08, "stable_charges": [2, 1, 0], "further_charges_may_be_stable": true, "transition_levels": [{"charges": "+2/+1", "above_valence_band_eV": 4.72, "below_conduction_band_eV": 1.36}, {"charges": "+1/0", "above_valence_band_eV": 4.78, "below_conduction_band_eV": 1.3}]}, "structure": {"cell": {"a": 9.429, "b": 11.566, "c": 5.045, "beta": 90.94}, "sites": [["Li", "4e", 0, 0.1572, 0.25], ["Ta", "4e", 0, 0.6692, 0.25], ["Ta", "8f", 0.2406, 0.0868, 0.7463], ["O", "8f", 0.1166, 0.3219, 0.0754], ["O", "8f", 0.1167, 0.1969, 0.6048], ["O", "8f", 0.1325, 0.4365, 0.5817], ["O", "8f", 0.1461, 0.0491, 0.064]], "relaxed_in": "r²SCAN", "starting_structure": "a measured one from the Crystallography Open Database"}, "ground_state": {"method": "r²SCAN", "program": "our DFT code", "energy_above_hull_meV_per_atom": 0, "magnetic_order": "none"}, "notes_on_the_results": {"notes": ["Charges from +2 to 0 were calculated, in a supercell of 96 atoms whose images lie 10.1 Å apart. There, at one mean-value k-point, away from Γ, VASP relaxed eight defect structures with PBEsol, and then, with r²SCAN, the best at each charge that the defect held. A relaxation stops, often at its first step in the second functional, once it is predicted to gain under 4 meV more in the first or 8 meV in the second, and that gain is counted. One that runs out of steps may have up to 50 meV left. The size correction (after Kumagai and Oba) uses a static permittivity of 24 to 30 by axis. Of three sites it is on the one that is lowest at a charge of +2, by 0.09 and 0.58 eV in PBEsol. Its other charges were started only there, and on another site its levels may differ. Of the four sites that O has, only three were calculated.", "VASP then ran DD-RSH-CAM on three of the defect's structures and on the perfect cell, with the atoms held. Those are the states that were stable in r²SCAN or might become so, and the hybrid hasn't tested any other charge. The valence-band top is the perfect cell's highest level, moved by r²SCAN's step from its k-point to the true top, and the gap of 6.1 eV is DD-RSH-CAM's by our DFT code. These values leave out spin–orbit coupling, which narrows the ground state's gap by 0.03 eV. DD-RSH-CAM's share of exact exchange falls from 100% at short range to 21% at long range, which is the inverse of the crystal's electronic permittivity, and is half way between at 0.3 Å. Where a band edge is made of d levels whose shell isn't full, DD-RSH-CAM's gap can be far too wide: by 1 to 3 eV in the monoxides from MnO to NiO (Liu et al., 2020, J. Phys.: Condens. Matter 32, 015502). In our tests it is 0.7 eV too wide in TiO₂, whose shell is empty, and in LiCoO₂, whose cobalt has no moment, it is 6.5 eV where HSE06 gives 4.2.", "As the Fermi level rises through the gap, the defect's charge goes from +2 to +1, then 0. (+2/+1) lies 4.72 eV above the valence-band top and 1.36 eV below the conduction-band bottom. (+1/0) lies 4.78 eV above the valence-band top and 1.30 eV below the conduction-band bottom. No negative state was found to be stable in the gap.", "Counting from the valence-band top, the study from r²SCAN's energies, in HSE06's gap of 4.9 eV, has (+2/+1) at 3.83 eV; (+1/0) at 3.96 eV. That puts (+2/+1) 1.11 eV and (+1/0) 0.98 eV below HSE06's conduction-band bottom.", "At a charge of +2, its 2 nearest Ta (at first 1.90 to 2.02 Å away) move about 0.3 Å outwards, and its nearest Li (at first 2.09 Å away) moves about 0.45 Å outwards. At a charge of +1, with one unpaired electron and 51% of the atoms' spin on one Ta, its 2 nearest Ta (at first 1.90 to 2.02 Å away) move about 0.15 Å outwards, and its nearest Li (at first 2.09 Å away) moves about 0.4 Å outwards. At a charge of 0, its 2 nearest Ta (at first 1.90 to 2.02 Å away) move about 0.05 Å inwards, and its nearest Li (at first 2.09 Å away) moves about 0.35 Å outwards.", "At a charge of +1, DD-RSH-CAM leaves a force of 0.8 eV/Å, net of any in the perfect cell, on an atom, so that state might gain up to some tenths of an eV by relaxing.", "No run was made at a negative charge, since the search stops where PBEsol shows no level of the defect's own for more electrons, so such a state isn't ruled out.", "The charge +1 is stable by only 0.03 eV, which is within this method's error, so it may not be stable at all.", "The remaining notes are on the crystal's structure and ground state.", "The crystal's relaxation moved far from the starting structure."]}, "run_times": {"this_property": ["Our DFT code, r²SCAN DFPT permittivity and Born charges with their ground state (24 atoms, 36 k-points, further k-points of its own for the field's response): 11 s on 16 vCPUs (AMD EPYC).", "Our DFT code, RPA@r²SCAN dielectric matrix at one q-point with its ground state (24 atoms, 2 k-points, 1,147 empty bands, 150 eV screening cutoff): 28 s on 16 vCPUs (AMD EPYC).", "Our DFT code, DD-RSH-CAM single point (24 atoms, 24 k-points): 82 s on 16 vCPUs (AMD EPYC).", "Our DFT code, DD-RSH-CAM's screened stand-in single point with band energies (24 atoms, 24 k-points, bands at 3 k-points): 2.3 min on 16 vCPUs (AMD EPYC).", "Our DFT code, r²SCAN single point (24 atoms, 36 k-points): 11 s on 4 vCPUs (AMD EPYC).", "Our DFT code, HSE06 single point with band energies (24 atoms, 24 k-points, bands at 3 k-points): 90 s on 16 vCPUs (AMD EPYC).", "Our DFT code, r²SCAN single point with band energies (24 atoms, 90 k-points, bands at 4 k-points): 9 s on 16 vCPUs (AMD EPYC).", "Our DFT code, r²SCAN DFPT Γ-point phonons, permittivity and Born charges with their ground state (24 atoms, 36 k-points, further k-points of its own for the field's response): 46 s on 16 vCPUs (AMD EPYC).", "pydefect, finite-size charge corrections, 10 runs: 2 to 3 s each on 4 vCPUs, summing to 28 s.", "Its runs, timed or not, include those on the perfect crystal, and the semilocal search for the defect's structures."]}}